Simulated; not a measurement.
{"material": "monolayer PbI₂ on Mo(110)", "family": "contacts to monolayer semiconductors", "design": {"channel": "PbI2", "contact": "Mo", "face": null}, "system": "monolayer PbI₂ on Mo(110)", "channel": "PbI₂", "contact": "Mo", "contact_structure": "bcc", "contact_face": "(110)", "method": "One unstrained sheet on a slab of the contact, relaxed in r²SCAN+rVV10 by our DFT code, with 0.1 eV of Gaussian smearing, from a structure that the learned potential PET-MAD had chosen and relaxed. The Fermi level and the electrostatic potential are from r²SCAN+rVV10 single points in our DFT code. The work of separation is from r²SCAN+rVV10 single points on the whole and its two parts, in our DFT code. The free sheet's HSE06 band edges, from our DFT code, with spin–orbit shifts from HSE06 runs with and without the coupling in our DFT code, are placed by the electrostatic potential at the sheet's innermost atoms. The values are the cells' weighted mean. The check against measurements used spin–orbit shifts from r²SCAN+rVV10 in VASP, and wasn't repeated with the shifts that are used here.", "check_against_measurements": {"summary": "Against published spectra of 18 monolayers on clean conductors (such as those of Bruix et al.), hole barriers were 0.20 eV off (root mean square, and 0.64 at worst), and the change from one channel to another 0.13 eV off, while three monolayer transistors' electron barriers (Xing et al. and Liu et al.) were 0.16 to 0.63 eV under the calculated ones. The change from one contact to another is much less sure: in those spectra it was 0.23 eV off, no better than predicting no change (0.20), and in devices, mostly of thicker flakes that were calculated as one sheet, it was 0.34 eV off against 0.42, a gain that rests on one laboratory's series, with only 5 of 14 large calculated changes measured at half their size or more. One more measured contact gave no result, as its relaxation didn't settle. A later comparison, with one spectrum each of MoSSe, WSSe, PtTe₂, phosphorene, arsenene and PbI₂ (such as that of Sakano et al.), was worse: their hole barriers were 0.38 eV off (0.73 for phosphorene), and a change of channel 0.41 eV, against 0.73 for predicting none. Beyond those, only the dichalcogenides of Mo and W, PtSe₂, InSe and GaSe were compared. The other properties, the metallic compounds and most of the other contacts weren't.", "properties": {"electron barrier": {"bar": "missed, with an error of 0.23 eV in a change of contact in spectra, against 0.20 for predicting no change, though it met the bar in devices and, over all the spectra, for a change of channel", "least_change_taken_as_resolved": "0.45 eV"}, "hole barrier": {"bar": "missed, with an error of 0.23 eV in a change of contact in spectra, against 0.20 for predicting no change, though it met the bar in devices and, over all the spectra, for a change of channel", "least_change_taken_as_resolved": "0.45 eV"}}, "failed": {"a barrier's change between two contacts, against spectra": "an error in a change of 0.23 eV, against a bar of 0.40 and 0.20 for predicting no change, though it beat that against devices"}}, "limits": "This is an ideal, clean and static contact to an undoped sheet, unlike a metal that is evaporated straight onto one. The free sheet's edges are moved rigidly, which leaves out the contact's screening of the gap and the mixing of their states. Barriers read from transistors can be far lower. Only pure Fe, Co and Ni have spin, and no charge density wave is looked for, though a contact's free top layer can relax into one. The sheet can shift one thin slab's work function by up to about 0.3 eV.", "caution": "Some of these results are doubtful; see the notes after them.", "definitions": "The electron barrier is the sheet's conduction edge less the Fermi level, and the hole barrier the Fermi level less its valence edge. The spacing is between the two facing planes of atoms. The work of separation parts the two without letting either relax.", "free_sheet": {"structure": "1T", "lattice_A": [4.556, 4.556], "ionisation_energy_eV": 6.732, "electron_affinity_eV": 4.278}, "values": {"electron_barrier_eV": 0.808, "hole_barrier_eV": 1.646, "work_function_of_slab_underside_eV": 4.602, "vacuum_level_change_on_adding_sheet_eV": 0.022, "rigid_work_of_separation_J_per_m2": 2.17, "spacing_between_outer_planes_A": 2.51}, "cells": [{"contact_thickness": "4 planes", "contact_strains": [0.0247, 0.004], "area_A2": 71.9, "weight": 0.5, "values": {"electron_barrier_eV": 0.737, "hole_barrier_eV": 1.717, "work_function_of_slab_underside_eV": 4.574, "vacuum_level_change_on_adding_sheet_eV": -0.032, "rigid_work_of_separation_J_per_m2": 2.061, "spacing_between_outer_planes_A": 2.538}, "largest_force_eV_per_A": 0.03, "structure_from_learned_potential": {"cell_A": [[4.556, 0.0, 0.0], [0.0, 15.782, 0.0], [0.0, 0.0, 27.198]], "symbols": ["I", "Pb", "I", "I", "Pb", "I", "I", "Pb", "I", "I", "Pb", "I", "Mo", "Mo", "Mo", "Mo", "Mo", "Mo", "Mo", "Mo", "Mo", "Mo", "Mo", "Mo", "Mo", "Mo", "Mo", "Mo", "Mo", "Mo", "Mo", "Mo", "Mo", "Mo", "Mo", "Mo", "Mo", "Mo", "Mo", "Mo", "Mo", "Mo", "Mo", "Mo", "Mo", "Mo", "Mo", "Mo", "Mo", "Mo", "Mo", "Mo"], "positions_A": [[3.773, 7.656, 19.566], [3.61, 11.061, 15.863], [5.87, 8.301, 15.997], [5.615, 11.185, 19.699], [7.884, 12.873, 18.504], [9.891, 14.072, 15.786], [5.367, 15.399, 19.727], [5.115, 18.014, 18.343], [7.374, 17.04, 16.218], [7.358, 19.333, 20.198], [6.124, 21.791, 18.326], [8.404, 20.628, 15.799], [-0.005, 0.004, 13.462], [2.259, 1.572, 13.488], [0.033, 3.162, 13.45], [2.268, 4.727, 13.446], [0.011, 6.301, 13.455], [2.31, 7.896, 13.449], [-0.002, 9.438, 13.55], [2.23, 11.046, 13.382], [-0.022, 12.65, 13.499], [2.292, 14.194, 13.433], [0.0, 14.203, 11.343], [2.278, 0.0, 11.343], [0.0, 1.578, 11.343], [2.278, 3.156, 11.343], [0.0, 4.734, 11.343], [2.278, 6.313, 11.343], [0.0, 7.891, 11.343], [2.278, 9.469, 11.343], [0.0, 11.047, 11.343], [2.278, 12.625, 11.343], [0.0, 12.625, 9.082], [2.278, 14.203, 9.082], [0.0, 0.0, 9.082], [2.278, 1.578, 9.082], [0.0, 3.156, 9.082], [2.278, 4.734, 9.082], [0.0, 6.313, 9.082], [2.278, 7.891, 9.082], [0.0, 9.469, 9.082], [2.278, 11.047, 9.082], [0.0, 11.047, 7.0], [2.278, 12.625, 7.0], [0.0, 14.203, 7.0], [2.278, 0.0, 7.0], [0.0, 1.578, 7.0], [2.278, 3.156, 7.0], [0.0, 4.734, 7.0], [2.278, 6.313, 7.0], [0.0, 7.891, 7.0], [2.278, 9.469, 7.0]]}, "structure_after_dft": {"cell_A": [[4.556, 0.0, 0.0], [0.0, 15.782, 0.0], [0.0, 0.0, 27.198]], "symbols": ["I", "Pb", "I", "I", "Pb", "I", "I", "Pb", "I", "I", "Pb", "I", "Mo", "Mo", "Mo", "Mo", "Mo", "Mo", "Mo", "Mo", "Mo", "Mo", "Mo", "Mo", "Mo", "Mo", "Mo", "Mo", "Mo", "Mo", "Mo", "Mo", "Mo", "Mo", "Mo", "Mo", "Mo", "Mo", "Mo", "Mo", "Mo", "Mo", "Mo", "Mo", "Mo", "Mo", "Mo", "Mo", "Mo", "Mo", "Mo", "Mo"], "positions_A": [[3.729, 7.719, 19.541], [3.657, 11.145, 15.86], [5.86, 8.392, 16.003], [5.708, 11.178, 19.755], [8.009, 12.866, 18.557], [9.793, 14.215, 15.745], [5.44, 15.364, 19.801], [4.911, 17.97, 18.446], [7.115, 17.204, 16.331], [7.086, 19.476, 20.245], [6.099, 21.87, 18.271], [8.393, 20.671, 15.835], [-0.006, -0.017, 13.412], [2.288, 1.57, 13.472], [0.039, 3.19, 13.424], [2.266, 4.729, 13.426], [0.006, 6.313, 13.417], [2.29, 7.902, 13.431], [-0.031, 9.467, 13.501], [2.241, 11.039, 13.428], [-0.013, 12.669, 13.466], [2.288, 14.194, 13.428], [0.0, 14.203, 11.317], [2.278, 0.0, 11.317], [0.0, 1.578, 11.317], [2.278, 3.156, 11.317], [0.0, 4.734, 11.317], [2.278, 6.313, 11.317], [0.0, 7.891, 11.317], [2.278, 9.469, 11.317], [0.0, 11.047, 11.317], [2.278, 12.625, 11.317], [0.0, 12.625, 9.098], [2.278, 14.203, 9.098], [0.0, 0.0, 9.098], [2.278, 1.578, 9.098], [0.0, 3.156, 9.098], [2.278, 4.734, 9.098], [0.0, 6.313, 9.098], [2.278, 7.891, 9.098], [0.0, 9.469, 9.098], [2.278, 11.047, 9.098], [0.0, 11.047, 7.014], [2.278, 12.625, 7.014], [0.0, 14.203, 7.014], [2.278, 0.0, 7.014], [0.0, 1.578, 7.014], [2.278, 3.156, 7.014], [0.0, 4.734, 7.014], [2.278, 6.313, 7.014], [0.0, 7.891, 7.014], [2.278, 9.469, 7.014]]}}, {"contact_thickness": "5 planes", "contact_strains": [0.0247, 0.004], "area_A2": 71.9, "weight": 0.5, "values": {"electron_barrier_eV": 0.879, "hole_barrier_eV": 1.575, "work_function_of_slab_underside_eV": 4.631, "vacuum_level_change_on_adding_sheet_eV": 0.077, "rigid_work_of_separation_J_per_m2": 2.279, "spacing_between_outer_planes_A": 2.483}, "largest_force_eV_per_A": 0.038, "structure_from_learned_potential": {"cell_A": [[4.556, 0.0, 0.0], [0.0, 15.782, 0.0], [0.0, 0.0, 29.787]], "symbols": ["I", "Pb", "I", "I", "Pb", "I", "I", "Pb", "I", "I", "Pb", "I", "Mo", "Mo", "Mo", "Mo", "Mo", "Mo", "Mo", "Mo", "Mo", "Mo", "Mo", "Mo", "Mo", "Mo", "Mo", "Mo", "Mo", "Mo", "Mo", "Mo", "Mo", "Mo", "Mo", "Mo", "Mo", "Mo", "Mo", "Mo", "Mo", "Mo", "Mo", "Mo", "Mo", "Mo", "Mo", "Mo", "Mo", "Mo", "Mo", "Mo", "Mo", "Mo", "Mo", "Mo", "Mo", "Mo", "Mo", "Mo", "Mo", "Mo"], "positions_A": [[3.673, 6.908, 21.788], [4.372, 10.958, 18.148], [5.663, 7.812, 18.054], [6.762, 10.511, 22.133], [6.066, 12.558, 20.308], [8.329, 14.243, 17.922], [3.946, 14.798, 21.805], [3.857, 17.573, 20.802], [6.203, 17.221, 18.495], [6.248, 18.844, 22.787], [5.962, 21.108, 20.53], [8.238, 20.379, 18.01], [0.014, 0.007, 15.67], [2.252, 1.569, 15.697], [-0.008, 3.158, 15.682], [2.245, 4.717, 15.622], [0.006, 6.339, 15.787], [2.339, 7.891, 15.617], [0.005, 9.47, 15.735], [2.271, 11.046, 15.712], [0.046, 12.654, 15.728], [2.25, 14.205, 15.635], [0.0, 14.203, 13.556], [2.278, 0.0, 13.556], [0.0, 1.578, 13.556], [2.278, 3.156, 13.556], [0.0, 4.734, 13.556], [2.278, 6.313, 13.556], [0.0, 7.891, 13.556], [2.278, 9.469, 13.556], [0.0, 11.047, 13.556], [2.278, 12.625, 13.556], [0.0, 12.625, 11.322], [2.278, 14.203, 11.322], [0.0, 0.0, 11.322], [2.278, 1.578, 11.322], [0.0, 3.156, 11.322], [2.278, 4.734, 11.322], [0.0, 6.313, 11.322], [2.278, 7.891, 11.322], [0.0, 9.469, 11.322], [2.278, 11.047, 11.322], [0.0, 11.047, 9.087], [2.278, 12.625, 9.087], [0.0, 14.203, 9.087], [2.278, 0.0, 9.087], [0.0, 1.578, 9.087], [2.278, 3.156, 9.087], [0.0, 4.734, 9.087], [2.278, 6.313, 9.087], [0.0, 7.891, 9.087], [2.278, 9.469, 9.087], [0.0, 9.469, 7.0], [2.278, 11.047, 7.0], [0.0, 12.625, 7.0], [2.278, 14.203, 7.0], [0.0, 0.0, 7.0], [2.278, 1.578, 7.0], [0.0, 3.156, 7.0], [2.278, 4.734, 7.0], [0.0, 6.313, 7.0], [2.278, 7.891, 7.0]]}, "structure_after_dft": {"cell_A": [[4.556, 0.0, 0.0], [0.0, 15.782, 0.0], [0.0, 0.0, 29.787]], "symbols": ["I", "Pb", "I", "I", "Pb", "I", "I", "Pb", "I", "I", "Pb", "I", "Mo", "Mo", "Mo", "Mo", "Mo", "Mo", "Mo", "Mo", "Mo", "Mo", "Mo", "Mo", "Mo", "Mo", "Mo", "Mo", "Mo", "Mo", "Mo", "Mo", "Mo", "Mo", "Mo", "Mo", "Mo", "Mo", "Mo", "Mo", "Mo", "Mo", "Mo", "Mo", "Mo", "Mo", "Mo", "Mo", "Mo", "Mo", "Mo", "Mo", "Mo", "Mo", "Mo", "Mo", "Mo", "Mo", "Mo", "Mo", "Mo", "Mo"], "positions_A": [[3.819, 6.523, 21.948], [4.036, 10.987, 18.06], [5.569, 7.925, 18.054], [6.182, 9.953, 21.799], [6.22, 12.172, 20.019], [8.541, 14.354, 17.925], [4.048, 14.159, 21.961], [3.998, 16.936, 20.859], [6.298, 17.362, 18.578], [6.303, 18.456, 22.689], [6.143, 20.794, 20.596], [8.325, 20.413, 17.998], [0.001, 0.003, 15.591], [2.259, 1.579, 15.676], [0.008, 3.169, 15.632], [2.264, 4.738, 15.608], [0.016, 6.33, 15.706], [2.318, 7.894, 15.624], [-0.023, 9.432, 15.692], [2.25, 11.044, 15.705], [0.017, 12.656, 15.67], [2.268, 14.198, 15.656], [0.0, 14.203, 13.534], [2.278, 0.0, 13.534], [0.0, 1.578, 13.534], [2.278, 3.156, 13.534], [0.0, 4.734, 13.534], [2.278, 6.313, 13.534], [0.0, 7.891, 13.534], [2.278, 9.469, 13.534], [0.0, 11.047, 13.534], [2.278, 12.625, 13.534], [0.0, 12.625, 11.333], [2.278, 14.203, 11.333], [0.0, 0.0, 11.333], [2.278, 1.578, 11.333], [0.0, 3.156, 11.333], [2.278, 4.734, 11.333], [0.0, 6.313, 11.333], [2.278, 7.891, 11.333], [0.0, 9.469, 11.333], [2.278, 11.047, 11.333], [0.0, 11.047, 9.121], [2.278, 12.625, 9.121], [0.0, 14.203, 9.121], [2.278, 0.0, 9.121], [0.0, 1.578, 9.121], [2.278, 3.156, 9.121], [0.0, 4.734, 9.121], [2.278, 6.313, 9.121], [0.0, 7.891, 9.121], [2.278, 9.469, 9.121], [0.0, 9.469, 7.039], [2.278, 11.047, 7.039], [0.0, 12.625, 7.039], [2.278, 14.203, 7.039], [0.0, 0.0, 7.039], [2.278, 1.578, 7.039], [0.0, 3.156, 7.039], [2.278, 4.734, 7.039], [0.0, 6.313, 7.039], [2.278, 7.891, 7.039]]}}], "notes_on_the_results": {"notes": ["in the first cell, the atoms of the sheet's lowest plane lie from 2.30 to 2.89 Å over the contact's top plane, and the barriers are means over places that differ by up to 2.03 eV", "in the second cell, the atoms of the sheet's lowest plane lie from 2.27 to 2.92 Å over the contact's top plane, and the barriers are means over places that differ by up to 2.24 eV", "a bond in the sheet has changed by over 10%, so the barriers only say where the free sheet's edges would lie"]}, "run_times": ["starting structure from the learned potential PET-MAD, 2 runs (52 to 62 atoms): 63 to 75 s each on 16 vCPUs (AMD EPYC).", "r²SCAN+rVV10 relaxation in our DFT code, 2 runs (52 to 62 atoms): 569 to 1,189 s each on 16 vCPUs (AMD EPYC).", "r²SCAN+rVV10 single point in our DFT code, 2 runs (52 to 62 atoms): 186 to 216 s each on 16 vCPUs (AMD EPYC, Intel Xeon).", "r²SCAN+rVV10 single points on the whole and its two parts in our DFT code, 2 runs (52 to 62 atoms): 244 to 370 s each on 16 vCPUs (AMD EPYC, Intel Xeon).", "HSE06 run on the free sheet of PbI₂ for its spin–orbit shifts, without the coupling, started from r²SCAN, in our DFT code (3 atoms): 760 s on 16 vCPUs (Intel Xeon).", "HSE06 run on the free sheet of PbI₂ for its spin–orbit shifts, with the coupling, started from r²SCAN, in our DFT code (3 atoms): 3,174 s on 16 vCPUs (Intel Xeon)."]}